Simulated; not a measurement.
{"formula": "La3Rh4Al2", "space_group": "C2/m", "property": "relaxed structure and formation energy", "method": {"name": "r²SCAN", "program": "dft", "known_error": "On alloys and other crystals with few anions or none in our tests, it missed measured formation enthalpies by 0.05 eV per atom and volumes by 1.5% on average. Its competing phases and elements may have used any of our builds. Put on one zero, their energies agreed within 0.13 meV per atom in nine of ten, but about one magnetic run in fifty ended in another state."}, "notes": ["A learned potential took the relaxation's first steps, and DFT finished it. No distortion of lower symmetry was looked for, except any that an order of spins or orbitals brings, so the crystal may be unstable against one.", "The hull is built from a list of measured and predicted phases of these elements, in the same method. Most of those were relaxed by a learned potential and then loosely by DFT, which in a few left the potential's cell as it was.", "In our tests the cohesive energies of 22 transition metals missed by 0.4 eV per atom on average, and a compound carries its elements' errors in proportion.", "The states at the Fermi level are averaged over about 0.1 eV.", "A label such as La1 counts that element's sites, in the structure's order.", "The formation energy is relative to double hcp La, fcc Rh and fcc Al.", "Our list of phases has no other structure of this formula, so none was compared."], "structure": {"cell": {"a": 10.664, "b": 4.162, "c": 8.704, "beta": 98.04}, "sites": [["La", "2a", 0, 0, 0], ["La", "4i", 0.3813, 0, 0.6199], ["Rh", "4i", 0.0974, 0, 0.639], ["Rh", "4i", 0.2886, 0, 0.9085], ["Al", "4i", 0.3173, 0, 0.2064]], "relaxed_in": "r²SCAN", "before_relaxation": {"source": "a calculated one from the Alexandria database", "space_group": "C2/m", "cell": {"a": 10.655, "b": 4.185, "c": 8.744, "beta": 97.89}, "sites": [["La", "2a", 0, 0, 0], ["La", "4i", 0.3801, 0, 0.6195], ["Rh", "4i", 0.0957, 0, 0.6389], ["Rh", "4i", 0.2895, 0, 0.9088], ["Al", "4i", 0.3184, 0, 0.2075]]}}, "values": {"formation_energy_eV_per_atom": -0.849, "energy_above_hull_meV_per_atom": 60, "cohesive_energy_eV_per_atom": 5.38, "band_gap_eV": 0.0, "states_at_fermi_level_per_eV_per_atom": 0.53, "unenhanced_sommerfeld_coefficient_mJ_per_K2_per_mol_of_atoms": 1.26, "density_g_per_cm3": 7.66, "volume_Å3_per_atom": 21.25, "magnetic_order": "none", "dimensions_of_bonding": 3, "is_polar": false, "nearest_neighbours_Å": {"Rh–Al": 2.51, "La–Rh": 2.82}, "neighbours": {"La1": "8 Rh (4 at 3.09, 2 at 3.29 and 2 at 3.44 Å), 6 Al (4 at 3.51 and 2 at 3.60 Å) and 4 La at 3.96 Å", "La2": "6 Rh at 2.82 to 3.10 Å, 4 Al (1 at 3.35, 2 at 3.46 and 1 at 3.57 Å) and 5 La (1 at 3.50, 2 at 3.86 and 2 at 3.96 Å)", "Rh1": "2 Al at 2.57 Å (108° apart), 2 Rh at 2.89 and 2.96 Å and 6 La at 3.05 to 3.44 Å", "Rh2": "3 Al (2 at 2.51 and 1 at 2.57 Å), 3 Rh (2 at 2.81 and 1 at 2.89 Å) and 4 La (1 at 2.82, 2 at 3.09 and 1 at 3.29 Å)", "Al": "5 Rh (2 at 2.51 and 3 at 2.57 Å) and 7 La at 3.35 to 3.60 Å [distorted icosahedron]"}, "lowest_mixture_of_other_formulas": [{"formula": "La4Rh3", "space_group": "I-43d", "share_of_atoms": 0.518, "formation_energy_eV_per_atom": -0.736, "structure_is_from": "the Materials Project"}, {"formula": "RhAl", "space_group": "Pm-3m", "share_of_atoms": 0.37, "formation_energy_eV_per_atom": -1.167, "structure_is_from": "the Materials Project"}, {"formula": "LaRhAl", "space_group": "Pnma", "share_of_atoms": 0.111, "formation_energy_eV_per_atom": -0.864, "structure_is_from": "the Materials Project"}], "energy_above_that_mixture_meV_per_atom": 60}, "notes_on_the_results": {"notes": ["No lower state came from starting with parallel or opposed spins."]}, "run_times": {"relaxation_and_ground_state": ["The learned potential PET-MAD, first guess at the structure, which DFT may not use (9 atoms): 18 s on 4 vCPUs (AMD EPYC).", "r²SCAN single point, 3 runs (9 atoms): from 11 s (192 k-points, light settings) to 14 s (200 k-points, light settings) on 4 vCPUs (AMD EPYC), summing to 38 s.", "r²SCAN single point, 9 runs: from 8 s (9 atoms, 200 k-points, spin-polarised, light settings) to 22 s (18 atoms, 96 k-points, spin-polarised, light settings) on 16 vCPUs (AMD EPYC), summing to 1.9 min.", "r²SCAN relaxation, 2 runs (9 atoms): 16 s (225 k-points, 7 steps) and 17 s (480 k-points, 5 steps) on 16 vCPUs (AMD EPYC).", "r²SCAN single point with band energies (9 atoms, 240 k-points, bands at 347 k-points): 18 s on 16 vCPUs (AMD EPYC).", "Together these used 47 vCPU-minutes."]}}